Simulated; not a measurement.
{"formula": "RbBaSiO3(OH)", "space_group": "P2_1", "property": "Bader charges", "method": {"name": "r²SCAN, with Bader's analysis of the density", "program": "our DFT code", "known_error": "In our tests on over 100 crystals, our DFT code's and VASP's mean charges of an element differed by 0.01 e in the median, and by about 0.3 e at most, in perchlorates, where our DFT code's match a calculation with all the electrons."}, "notes": ["Sites are numbered by element in the order of the structure's list, and are given only where an element's atoms differ by 0.05 e or more.", "A Bader charge is not an oxidation state: in a salt it's usually smaller, and in an alloy it also counts how the atoms share the space.", "Our own script averages the atoms' charges, and gives any maximum of the density on a bond between two like atoms of a non-metal or metalloid to those atoms.", "The remaining notes are on the crystal's structure and ground state.", "The gap in r²SCAN is typically 20 to 30% too narrow, by our tests."], "structure": {"cell": {"a": 5.906, "b": 8.149, "c": 5.964, "beta": 117.98}, "sites": [["Rb", "2a", 0.1346, 0, 0.2888], ["Ba", "2a", 0.4839, 0.2553, 0.9937], ["H", "2a", 0.0153, 0.2835, 0.4504], ["Si", "2a", 0.1947, 0.5182, 0.3779], ["O", "2a", 0.0078, 0.1694, 0.6921], ["O", "2a", 0.0095, 0.3438, 0.3023], ["O", "2a", 0.3464, 0.5141, 0.2118], ["O", "2a", 0.3822, 0.5079, 0.6818]], "relaxed_in": "r²SCAN", "starting_structure": "a calculated one from the Materials Project"}, "values": {"mean_charges_e": {"Rb": 0.85, "Ba": 1.64, "H": 0.61, "Si": 3.29, "O": -1.6}, "charges_of_unlike_sites_e": {"O1": -1.61, "O2": -1.51, "O3": -1.64, "O4": -1.63}, "mean_basin_volumes_Å3": {"Rb": 24.6, "Ba": 25.9, "H": 1.5, "Si": 3.0, "O": 18.0}}, "ground_state": {"method": "r²SCAN", "program": "our DFT code", "energy_above_hull_meV_per_atom": 26, "magnetic_order": "none"}, "run_times": {"this_property": ["Our DFT code, r²SCAN single point with Bader charges (16 atoms, 144 k-points): 10 s on 16 vCPUs (Intel Xeon)."]}}